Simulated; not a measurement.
{"formula": "TbAuSn", "space_group": "P6_3mc", "property": "optical response and colour of a metal", "method": {"name": "r²SCAN", "program": "our DFT code", "known_error": "In our tests on 21 metals, its reflectance near 633 nm missed the measured one by 4 percentage points in the median, but by 19 to 28 in copper, TiN and AuAl₂, and in an earlier test by 38 in VN."}, "notes": ["The spectrum is that of independent particles, without local fields or spin–orbit coupling. The free electrons' damping isn't calculated, but taken as 0.1 eV. The transitions between bands are smeared by 0.1 eV, and their lifetimes, which would smooth peaks and dips, are left out.", "A reflectance is a flat surface's at normal incidence, and the colour is that of its mirror reflection in daylight. They and ε are means over polarisations. The film is free-standing and has that mean ε, and the sunlight is AM1.5G. The sphere is far smaller than the wavelength, and a value for a range is a mean over photon energy.", "r²SCAN puts the filled d bands of Au too high, so any transitions from them begin too low, in a true metal by some tenths of an eV. The 4f electrons of Tb are held in the core, so every transition from or to them is missing.", "The lowest plasmon is taken as the first energy at which ε₁ rises through zero with an ε₂ under 2, or under 5 if that zero is sharp. The strongest peak of energy loss can lie far higher. Over 8 eV ε₁ often grazes zero, so the plasmon can be many eV wide, and another zero could have counted. Its energy hasn't been tested against measurement.", "The remaining notes are on the crystal's structure and ground state.", "A real form can lie above another if it is made at high pressure or temperature. DFT can also misrank two forms, as r²SCAN puts rutile above anatase, and hcp Co above bcc.", "Tb is calculated as trivalent, with its 4f electrons held in the core, so their moment and levels are left out. Its PAW file is pslibrary's, regenerated with an added f projector that was set by agreement with VASP.", "The ground state's values with spin–orbit coupling are our DFT code's without it, plus the changes that VASP finds in r²SCAN, since our DFT code can't add it with our PAW files that hold 4f electrons in the core."], "values": {"unscreened_plasma_energy_of_free_electrons_eV": 1.6, "least_unscreened_plasma_energy_over_polarisations_eV": 1.07, "polarisation_of_plasmon_and_onset": "across c", "lowest_plasmon_eV": 13.38, "interband_onset_eV": null, "reflectance_percent": {"450 nm": 57, "550 nm": 57, "633 nm": 56, "650 nm": 56}, "permittivity_at_633_nm": {"ε1": 19, "ε2": 31}, "interband_ε2": {"0.5 eV": 0.82, "0.75 eV": 7.1, "1 eV": 21, "1.25 eV": 15, "1.5 eV": 14, "2 eV": 31, "3 eV": 14, "5 eV": 8.5}, "colour_CIELAB": {"L*": 80, "a*": -1, "b*": 1, "C*": 1}, "sunlight_absorbed_by_an_opaque_piece_percent": 49, "daylight_through_a_10_nm_film_percent": 14, "width_of_hyperbolic_range_eV": 0.0, "absorption_of_a_small_sphere_in_water_um2_per_um3": {"400 to 700 nm": 11, "700 to 1350 nm": 2.5}, "mean_interband_ε2_from_800_to_2500_nm": 12}, "structure": {"cell": {"a": 4.673, "c": 7.479}, "sites": [["Tb", "2a", 0, 0, 0], ["Au", "2b", "1/3", "2/3", 0.1701], ["Sn", "2b", "1/3", "2/3", 0.7741]], "relaxed_in": "r²SCAN", "starting_structure": "a calculated one from the Materials Project"}, "ground_state": {"method": "r²SCAN", "program": "our DFT code", "energy_above_hull_meV_per_atom": 52, "magnetic_order_without_4f_moments": "none"}, "notes_on_the_results": {"notes": ["The free electrons' plasma energy is 1.60 eV (1.8 across c and 1.1 along c). The plasmon is given for light polarised across c, where the crystal conducts best. That polarisation's ε₁ first rises through zero at 0.38 eV, but with an ε₂ of 9.2 that is too damped to count as a plasmon. The lowest zero that is sharp, or has little loss, is the plasmon at 13.38 eV.", "Up to 8 eV, the mean ε₂ of the transitions between bands has local peaks of 20 at 1.1 eV and 30 at 2.1 eV. For light polarised across c, the ε₂ of the transitions between bands is already over 1 at 0.3 eV, the lowest energy that is looked at, so no onset is given. A clear window, in which it stays under 1 just above the plasmon, is looked for only where the plasmon lies under 5 eV.", "The absorption of a small sphere of it in water has no strong, clear peak between 0.5 and 5 eV, but rises to 63 μm² per μm³ by 5 eV. The sphere's plasmon needs ε₁ near −3.5 and a small ε₂.", "From 2.42 eV to 3.90 eV, ε₁ is negative for one polarisation and positive for another, and that is the widest of several such stretches. But to count as hyperbolic it has to be larger in size than ε₂ in both, and no such range is 0.05 eV wide. Within that stretch it comes nearest at 3.30 eV, where ε is 3.2 + 14i across c and −2.5 + 11i along c.", "The remaining notes are on the crystal's structure and ground state.", "The crystal lies 52 meV per atom above another structure of this formula, one built by analogy with a form of GdAuSn, in space group F-43m."]}, "run_times": {"this_property": ["Our DFT code, r²SCAN single point with independent-particle optics (6 atoms, 486 k-points, 50 empty bands): 13 min on 4 vCPUs (AMD EPYC)."]}}